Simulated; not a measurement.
{"formula": "Sr3Al2P4", "space_group": "C2/c", "property": "point defect", "of": {"defect": "interstitial H"}, "method": {"name": "DD-RSH-CAM supercell at one k-point, with the atoms held where r²SCAN left them after a search in PBEsol, and corrected for its size", "program": "VASP 6.6.1, with our DFT code for the band gap and the permittivities, and pydefect 0.10.1 for the correction", "known_error": "Hydrogen's levels were 0.13 eV from measured ones on average in eight semiconductors."}, "notes": ["Charges from +1 to −1 were calculated, in a supercell of 54 atoms whose images lie 10.2 Å apart. There, at one mean-value k-point, away from Γ, VASP relaxed twelve defect structures with PBEsol, and then, with r²SCAN, the best at each charge that the defect held. A relaxation stops, often at its first step in the second functional, once it is predicted to gain under 4 meV more in the first or 8 meV in the second, and that gain is counted. One that runs out of steps may have up to 50 meV left. The size correction (after Kumagai and Oba) uses a static permittivity of 13.3 to 17.2 by axis.", "VASP then ran DD-RSH-CAM on four of the defect's structures and on the perfect cell, with the atoms held. Those are the states that were stable in r²SCAN or might become so, and the hybrid hasn't tested any other charge. The valence-band top is the perfect cell's highest level, moved by r²SCAN's step from its k-point to the true top, and the gap of 2.2 eV is DD-RSH-CAM's by our DFT code. DD-RSH-CAM's share of exact exchange falls from 100% at short range to 14% at long range, which is the inverse of the crystal's electronic permittivity, and is half way between at 0.4 Å.", "Only its likeliest places were calculated, so a lower one may have been missed. Only the nearest neighbours are listed, so longer bonds may be left out.", "The remaining notes are on the crystal's structure and ground state.", "The gap in r²SCAN is typically 20 to 30% too narrow, by our tests."], "caution": "The crystal's structure or ground state is in some doubt; see the notes after the results.", "structure": {"cell": {"a": 13.199, "b": 10.184, "c": 6.682, "beta": 91.21}, "sites": [["Sr", "4e", 0, 0.0983, 0.25], ["Sr", "8f", 0.1226, 0.3692, 0.5427], ["Al", "8f", 0.2051, 0.1231, 0.9197], ["P", "8f", 0.1186, 0.3225, 0.0237], ["P", "8f", 0.1608, 0.0789, 0.5789]], "relaxed_in": "r²SCAN", "starting_structure": "a calculated one from the Materials Project"}, "values": {"host_band_gap_eV": 2.18, "stable_charges": [1, -1], "transition_levels": [{"charges": "+1/-1", "above_valence_band_eV": 1.51, "below_conduction_band_eV": 0.66}]}, "ground_state": {"method": "r²SCAN", "program": "our DFT code", "energy_above_hull_meV_per_atom": 0, "magnetic_order": "none"}, "notes_on_the_results": {"notes": ["As the Fermi level rises through the gap, the defect's charge goes from +1 to −1. (+1/−1) lies 1.51 eV above the valence-band top and 0.66 eV below the conduction-band bottom. It takes more than one electron at once (negative U), and there the charge 0 lies 0.54 eV higher.", "Counting from the valence-band top, the study from r²SCAN's energies, in HSE06's gap of 2.0 eV, has (+1/−1) at 1.37 eV. That puts (+1/−1) 0.61 eV below HSE06's conduction-band bottom.", "At a charge of +1, it has 1 P at 1.45 Å. At a charge of −1, it has 1 Al at 1.78 Å and 1 Sr at 2.26 Å.", "The remaining notes are on the crystal's structure and ground state.", "Learned potentials relaxed some other structures of this formula and put them higher, and DFT didn't calculate them, so one may still be lower."]}, "run_times": {"this_property": ["Our DFT code, r²SCAN DFPT permittivity and Born charges with their ground state (18 atoms, 32 k-points, further k-points of its own for the field's response): 74 s on 16 vCPUs (AMD EPYC).", "Our DFT code, RPA@r²SCAN dielectric matrix at one q-point with its ground state (18 atoms, 2 k-points, 1,873 empty bands, 150 eV screening cutoff): 69 s on 16 vCPUs (AMD EPYC).", "Our DFT code, DD-RSH-CAM single point (18 atoms, 36 k-points): 90 s on 32 vCPUs (AMD EPYC).", "Our DFT code, r²SCAN single point (18 atoms, 24 k-points): 9 s on 4 vCPUs (AMD EPYC).", "Our DFT code, HSE06 single point (18 atoms, 36 k-points): 84 s on 32 vCPUs (AMD EPYC).", "Our DFT code, r²SCAN single point with band energies (18 atoms, 50 k-points, bands at 4 k-points): 13 s on 4 vCPUs (AMD EPYC).", "Our DFT code, r²SCAN DFPT Γ-point phonons, permittivity and Born charges with their ground state (18 atoms, 32 k-points, further k-points of its own for the field's response): 81 s on 16 vCPUs (AMD EPYC).", "pydefect, finite-size charge corrections, 20 runs: 2 to 6 s each on 4 vCPUs (AMD EPYC), summing to 67 s.", "Its runs, timed or not, include those on the perfect crystal, and the semilocal search for the defect's structures."]}}